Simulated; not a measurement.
{"formula": "C7H12ClNO3S", "space_group": "P-1", "property": "orbital make-up of the electronic states", "method": {"name": "r²SCAN+rVV10, with Löwdin's projections of the states", "program": "our DFT code", "known_error": "In our tests on 61 crystals, our DFT code and VASP agreed within 0.05 eV on a centre and 1 point on a share nine times in ten, but another choice of orbitals often changes a share by 10 to 60% of itself, and typically moves a centre by 0.1 eV, or by 0.3 for an early metal's d and 0.7 for a metal's p."}, "notes": ["Our DFT code projects the states on free atoms' orbitals, made orthogonal by Löwdin's method, and our own script averages over energy, so counts and shares are approximate.", "A shell's centre is the mean energy of the middle 80% of its filled states, over all its element's atoms, and its marks are the means around their 10% and 90% points. Its count includes its share of the bonds, so a formally empty shell has one too.", "What a shell has below the lowest energy that is counted, as in the 2s bands of N, O and F, is left out, so its count can be short.", "Energies are from the valence-band top, and states are counted down to −12 eV. A shell may have gaps between its marks, so its centre is a mean and needn't be a level. Weight in a distant band can pull a mark far out, and the centre too.", "The shares of the highest filled and the lowest empty state are means over any states that are degenerate with them. Those within 0.3 eV can differ, since a flatter band nearby can outweigh that state.", "The rest of the states lies in shells that aren't named, such as most elements' outer s, or in no orbital, as between the atoms.", "The remaining notes are on the crystal's structure and ground state.", "In a crystal of molecules, the gap in r²SCAN+rVV10 was typically 35 to 45% narrower than by G₀W₀ in our tests."], "values": {"filled_shells": {"C 2p": {"electrons_per_atom": 2.7, "centre_eV": -4.68, "lower_mark_eV": -8.9, "upper_mark_eV": -0.8}, "H 1s": {"electrons_per_atom": 0.6, "centre_eV": -5.65, "lower_mark_eV": -9.8, "upper_mark_eV": -2.6}, "O 2p": {"electrons_per_atom": 4.6, "centre_eV": -3.74, "lower_mark_eV": -7.3, "upper_mark_eV": -1.2}, "N 2p": {"electrons_per_atom": 3.9, "centre_eV": -7.39, "lower_mark_eV": -9.0, "upper_mark_eV": -3.4}, "S 3p": {"electrons_per_atom": 3.7, "centre_eV": -3.23, "lower_mark_eV": -6.9, "upper_mark_eV": -0.4}, "Cl 3p": {"electrons_per_atom": 5.6, "centre_eV": -0.67, "lower_mark_eV": -1.6, "upper_mark_eV": -0.4}}, "shares_within_0.3_eV_of_the_valence_band_top_percent": {"C 2p": 54, "Cl 3p": 17, "S 3p": 16, "O 2p": 7, "H 1s": 4, "N 2p": 2, "the rest": 1}, "shares_within_0.3_eV_of_the_conduction_band_bottom_percent": {"C 2p": 65, "O 2p": 16, "S 3p": 13, "H 1s": 2, "the rest": 4}, "shares_of_the_highest_filled_state_percent": {"C 2p": 34, "S 3p": 32, "Cl 3p": 24, "H 1s": 3, "N 2p": 3, "O 2p": 3, "the rest": 1}, "shares_of_the_lowest_empty_state_percent": {"C 2p": 64, "O 2p": 17, "S 3p": 13, "H 1s": 2, "the rest": 4}}, "structure": {"cell": {"a": 6.934, "b": 7.362, "c": 10.868, "alpha": 106.81, "beta": 97.16, "gamma": 109.05}, "sites": [["C", "2i", 0.1794, 0.3658, 0.3821], ["C", "2i", 0.1781, 0.4054, 0.1542], ["C", "2i", 0.2184, 0.3907, 0.6215], ["C", "2i", 0.2229, 0.4874, 0.3016], ["C", "2i", 0.2393, 0.4755, 0.5163], ["C", "2i", 0.2763, 0.4635, 0.8515], ["C", "2i", 0.3138, 0.6921, 0.3794], ["H", "2i", 0.0524, 0.0853, 0.4004], ["H", "2i", 0.0114, 0.3128, 0.1096], ["H", "2i", 0.0671, 0.9057, 0.7443], ["H", "2i", 0.1133, 0.3747, 0.8466], ["H", "2i", 0.1682, 0.0787, 0.2716], ["H", "2i", 0.2222, 0.5317, 0.1169], ["H", "2i", 0.2638, 0.3068, 0.1207], ["H", "2i", 0.2556, 0.9857, 0.9496], ["H", "2i", 0.3413, 0.6024, 0.9389], ["H", "2i", 0.3671, 0.3672, 0.8496], ["H", "2i", 0.3607, 0.8187, 0.3434], ["H", "2i", 0.4053, 1.0185, 0.8564], ["O", "2i", 0.1463, 0.206, 0.6009], ["O", "2i", 0.2655, 1.0133, 0.8674], ["O", "2i", 0.2873, 0.5353, 0.7411], ["N", "2i", 0.0786, 0.1459, 0.3271], ["S", "2i", 0.3477, 0.7347, 0.5449], ["Cl", "2i", 0.2758, 0.9222, 0.1322]], "relaxed_in": "r²SCAN+rVV10", "starting_structure": "a measured one from the Crystallography Open Database"}, "ground_state": {"method": "r²SCAN+rVV10", "program": "our DFT code", "energy_above_hull_meV_per_atom": 161, "magnetic_order": "none"}, "notes_on_the_results": {"notes": ["The remaining notes are on the crystal's structure and ground state.", "Its volume ends 7% smaller than in the measured structure from which it began. The calculation leaves out thermal and zero-point expansion."]}, "run_times": {"this_property": ["Our DFT code, r²SCAN+rVV10 single point with density of states (50 atoms, 48 k-points, 486-point k-mesh for the density of states): 2.0 min on 16 vCPUs (AMD EPYC)."]}}